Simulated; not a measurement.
{"formula": "SrMg2N2", "space_group": "P-3m1", "property": "point defect", "of": {"defect": "O on N's site"}, "method": {"name": "HSE06 supercell at one k-point, with the atoms held where r²SCAN left them after a search in PBEsol, and corrected for its size", "program": "VASP 6.6.1, with our DFT code for the band gap and the permittivities, and pydefect 0.10.1 for the correction", "known_error": "Twenty donors' levels were 0.13 eV from measured ones on average, but the eight deeper than 0.1 eV were 0.3 off and the worst 1.2."}, "notes": ["Charges from +1 to −1 were calculated, in a supercell of 60 atoms whose images lie 9.6 Å apart. There, at one mean-value k-point, away from Γ, VASP relaxed nine defect structures with PBEsol, and then, with r²SCAN, the best at each charge that the defect held. A relaxation stops, often at its first step in the second functional, once it is predicted to gain under 4 meV more in the first or 8 meV in the second, and that gain is counted. One that runs out of steps may have up to 50 meV left. The size correction (after Kumagai and Oba) uses a static permittivity of 14.4 to 19.1 by axis.", "Only the nearest neighbours are listed, so longer bonds may be left out.", "The remaining notes are on the crystal's structure and ground state.", "The gap in r²SCAN is typically 20 to 30% too narrow, by our tests."], "caution": "Some of these results are doubtful; see the notes after them.", "structure": {"cell": {"a": 3.612, "c": 6.346}, "sites": [["Sr", "1a", 0, 0, 0], ["Mg", "2d", "1/3", "2/3", 0.3694], ["N", "2d", "1/3", "2/3", 0.7195]], "relaxed_in": "r²SCAN", "starting_structure": "a calculated one from the Materials Project"}, "values": {"host_band_gap_eV": 2.91, "stable_charges": [1, 0], "transition_levels": [{"charges": "+1/0", "above_valence_band_eV": 2.9, "below_conduction_band_eV": 0.01, "kind": "shallow donor"}]}, "ground_state": {"method": "r²SCAN", "program": "our DFT code", "energy_above_hull_meV_per_atom": 0, "magnetic_order": "none"}, "notes_on_the_results": {"notes": ["VASP then ran HSE06 on two of the defect's structures and on the perfect cell, with the atoms held. Those are the states that were stable in r²SCAN or might become so, and the hybrid hasn't tested any other charge. The valence-band top is the perfect cell's highest level, moved by r²SCAN's step from its k-point to the true top, and the gap of 2.9 eV is HSE06's by our DFT code.", "As the Fermi level rises through the gap, the defect's charge goes from +1 to 0. (+1/0) is shallow: no deeper state of its electron was found, and a hydrogen-like model with a calculated band mass of 0.24 free-electron masses binds it by roughly 0.013 eV. No negative state was found to be stable in the gap.", "Counting from the valence-band top, the study from r²SCAN's energies, in the same gap, has (+1/0) shallow, about 0.013 eV from the conduction-band bottom by a hydrogen-like model.", "At a charge of +1, it has 4 Mg at 2.17 Å and 3 Sr at 2.89 Å, where N had 4 Mg at 2.16 to 2.22 Å and 3 Sr at 2.74 Å.", "In HSE06 some of the charge is in a band at a charge of 0, so that state is left out.", "At a charge of −1 the extra electrons spread widely from each of the search's usual starting structures that settled in PBEsol, whose conduction band lies too low. So four distorted starting structures were relaxed again at a k-point where that band lies 0.12 eV higher. The lowest structure that kept those electrons localised was relaxed in r²SCAN at the usual k-point, and kept them there too.", "These further numbers aren't settled. A state at a charge of 0 isn't counted, since some of the charge is in a band. If it is counted, then by HSE06's own states, at +1 and 0, (+1/0) lies 0.37 eV inside the conduction band. The energy of so spread an electron depends on the cell. At its one k-point, the perfect crystal's lowest empty level lies 0.70 eV above the conduction-band bottom, and the electron gains up to 0.15 eV by exchange with itself.", "A shallow level's depth isn't the hybrid's own, since the model takes its mass and permittivity from the study in r²SCAN. HSE06 often makes so wide a gap too narrow, by a few tenths of an eV or, in the widest, by over 2 eV, so levels may lie further from one edge or both than is given, and one just inside the true gap may be missed."]}, "run_times": {"this_property": ["Our DFT code, r²SCAN single point (5 atoms, 196 k-points): 7 s on 4 vCPUs (Intel Xeon).", "Our DFT code, HSE06 single point with band energies (5 atoms, 196 k-points, bands at 3 k-points): 18 s on 16 vCPUs (AMD EPYC).", "Our DFT code, r²SCAN single point with band energies (5 atoms, 288 k-points, bands at 4 k-points): 7 s on 4 vCPUs (Intel Xeon).", "Our DFT code, r²SCAN DFPT Γ-point phonons, permittivity and Born charges with their ground state (5 atoms, 243 k-points, further k-points of its own for the field's response): 26 s on 4 vCPUs (AMD EPYC).", "pydefect, finite-size charge corrections, 13 runs: 2 to 3 s each on 4 vCPUs (AMD EPYC), summing to 38 s.", "Its runs, timed or not, include those on the perfect crystal, and the semilocal search for the defect's structures."]}}